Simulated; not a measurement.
{"formula": "TlAlCr2O8", "space_group": "C2/m", "property": "refractive index and optical absorption", "method": {"name": "r²SCAN by independent particles, moved to HSE06's gap, without excitons, local fields, phonons or spin–orbit coupling", "program": "dft", "known_error": "In our tests on 54 crystals with direct gaps over 1.2 eV, it missed the refractive index measured below the gap by 3% on average, while Abbe numbers were about a quarter too high, and absorption near the edge was often only half the measured."}, "notes": ["If p, d or f levels of Tl form a band edge, spin–orbit coupling mixes them, which can brighten a weak or forbidden transition, though not one that parity forbids.", "The chromate ion also absorbs light below this gap, by an excitation within the ion, so the gap is no edge of absorption. The onsets and the Abbe number are then too high, and the index too low.", "The onsets share the error of HSE06's gap. We have no test on chromates, and in our tests on 35 oxides of other early transition metals with wide gaps, HSE06 lay 1.0 eV above the measured edge of absorption on average.", "Coordinates of k are in the reciprocal axes of the conventional cell.", "The remaining notes are on the crystal's structure and ground state.", "In a chromate or an alkali metal's vanadate, the gap in r²SCAN can be too wide, as four were by 15 to 23% in our tests."], "values": {"refractive_index_at_long_wavelengths": 2.11, "electronic_permittivity": 4.44, "refractive_index_at_589_nm": 2.21, "refractive_index_at_589_nm_by_polarisation": {"along a": 2.16, "along b": 2.24, "perpendicular to the ab plane": 2.24}, "birefringence_at_long_wavelengths": 0.078, "birefringence_at_589_nm": 0.086, "abbe_number": 13, "onset_of_direct_absorption_at_1_per_μm_eV": 3.65, "onset_above_band_gap_eV": 0.14, "onset_of_direct_absorption_at_10_per_μm_eV": 3.74, "direct_absorption_at_589_nm_per_μm": 0, "efficiency_of_an_ideal_solar_cell_0.5_μm_thick_by_direct_absorption_percent": 0.7}, "structure": {"cell": {"a": 8.653, "b": 5.361, "c": 7.759, "beta": 94.57}, "sites": [["Tl", "2a", 0, 0, 0], ["Al", "2c", 0, 0, 0.5], ["Cr", "4i", 0.3687, 0, 0.7006], ["O", "4i", 0.214, 0, 0.5659], ["O", "4i", 0.3244, 0, 0.897], ["O", "8j", 0.0273, 0.2453, 0.3304]], "relaxed_in": "r²SCAN", "starting_structure": "a calculated one, made by putting other elements into a structure from the Materials Project or the Crystallography Open Database and relaxing it with the learned potential PET-OMat"}, "ground_state": {"method": "r²SCAN", "program": "dft", "energy_above_hull_meV_per_atom": 0, "magnetic_order": "none"}, "notes_on_the_results": {"notes": ["Every transition is moved up by 0.95 eV, which makes the least direct gap 3.63 eV, as in HSE06. The band gap in HSE06 is 3.51 eV, and without phonons nothing is absorbed between the two.", "The transition across r²SCAN's least direct gap, at the zone-boundary point k = (0, 0, 0.5), is forbidden or nearly so: its Kane energy 2|p|²/m is under 0.01 eV. The first transition at that point whose mean Kane energy is 1 eV or more lies 0.34 eV higher.", "The polarisations' onsets lie close together: their spread, from where one reaches 1 per μm to where all do, is 0.06 eV.", "Up to 11 eV, the mean ε₂, smoothed by 0.1 eV, has peaks of 5.6 at 4.8 eV, 5.3 at 6.6 eV and 5.2 at 8.7 eV."]}, "run_times": {"this_property": ["HSE06 single point with band energies (12 atoms, 63 k-points, bands at 8 k-points): 18 s on 16 vCPUs (AMD EPYC).", "r²SCAN single point with independent-particle optics (12 atoms, 96 k-points, 48-point k-mesh for the optics, 95 bands, k·p interpolation between the k-points): 57 s on 4 vCPUs (AMD EPYC).", "r²SCAN single point with independent-particle optics (12 atoms, 96 k-points, 1 k-point for the optics, 30 empty bands): 16 s on 4 vCPUs (AMD EPYC).", "Together these used 9.7 vCPU-minutes."]}}